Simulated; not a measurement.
{"series": "A free film of a compound in the phase monoclinic (P2₁/c) with (001) faces, 6 layers of cations thick, at its crystal's own lattice, with 4 × (H2O taken up) on each face of the cell", "what_changes": "the compound", "about": "These values are gathered from the members' own records, and the series may have further members that aren't given here. A pair of members is compared in the methods that have both. The methods disagree on it if two put it in opposite orders, each by more than any stated margin, and it's otherwise too close to tell if one is within that margin. Signs are counted likewise. A percentage is null where the mean size is within the margin. Agreement between methods doesn't show that they're right.", "quantities": [{"quantity": "the mean surface energy of its two faces, against free H2O at 0 K, in J/m²", "methods_and_checks": ["Single points, in VASP unless another code is named, on r²SCAN+rVV10 structures that the learned potential PET-MAD searched, at 0 K with static nuclei. One-shot HSE06 is HSE06's energy and levels on r²SCAN+rVV10's orbitals, without self-consistency. r²SCAN+rVV10's adsorption energies of water, with no vibrations, against 10 heats measured on oxides' powders: 39% off on average (our mark is 25%), and 10 are too large in size; the changes between them are 59% off (mark 50%), and 26 of 33 go the right way. This missed our marks. r²SCAN+rVV10's adsorption energies of water and ammonia, with no vibrations, against 6 from thermal desorption off single faces of TiO2 and MgO: 24% off on average (our mark is 25%), and 5 are too large in size; the changes between them are 40% off (mark 50%), and 6 of 6 go the right way. This met our marks. r²SCAN+rVV10's surface energies with water, against 7 measured on powders: 62% off on average (our mark is 25%), and 0 are too large in size; the changes between them are 92% off (mark 50%), and 13 of 17 go the right way. This missed our marks. A search with twice the effort, from another seed, found a lower form, by over 0.02 J/m², in 3 of 34 films with an ending or moved ions that keep their phase. The largest gain was 0.09 J/m², or 8% of their mean surface energy. The records give the forms so found, but a film with no such start may have missed as much."], "members": [{"member": "HfO2", "note": "Some of its molecules are on no cation, and its levels depend on how those are turned, so they aren't compared.", "r²SCAN+rVV10": -1.041, "r²SCAN": -0.946, "PBEsol": -1.082, "LDA": -1.768, "one-shot HSE06": -0.663, "HSE06": -0.676}, {"member": "ZrO2", "note": "Some of its molecules are on no cation, and its levels depend on how those are turned, so they aren't compared.", "r²SCAN+rVV10": -1.039, "r²SCAN": -0.945, "PBEsol": -1.06, "LDA": -1.716, "one-shot HSE06": -0.67, "HSE06": -0.683}, {"member": "Hf0.5Zr0.5O2", "note": "Some of its molecules are on no cation, and its levels depend on how those are turned, so they aren't compared.", "r²SCAN+rVV10": -1.042, "r²SCAN": -0.947, "PBEsol": -1.071, "LDA": -1.742, "one-shot HSE06": -0.668, "HSE06": -0.681}], "agreement": {"margin": 0.02, "all methods": {"on_each_member's_sign": {"agree": 3, "disagree": 0}, "on_each_pair's_order": {"agree": 0, "disagree": 0, "too_close_to_tell": 3}}, "r²SCAN against r²SCAN+rVV10": {"on_each_member's_sign": {"agree": 3, "disagree": 0}, "on_each_pair's_order": {"agree": 0, "disagree": 0, "too_close_to_tell": 3}, "mean_difference": 0.0947, "mean_absolute_difference_as_percent_of_the_mean_size": 9.1, "mean_absolute_difference_in_changes_between_members_as_percent_of_their_mean_size": null}, "PBEsol against r²SCAN+rVV10": {"on_each_member's_sign": {"agree": 3, "disagree": 0}, "on_each_pair's_order": {"agree": 0, "disagree": 0, "too_close_to_tell": 3}, "mean_difference": -0.0303, "mean_absolute_difference_as_percent_of_the_mean_size": 2.9, "mean_absolute_difference_in_changes_between_members_as_percent_of_their_mean_size": null}, "LDA against r²SCAN+rVV10": {"on_each_member's_sign": {"agree": 3, "disagree": 0}, "on_each_pair's_order": {"agree": 0, "disagree": 0, "too_close_to_tell": 3}, "mean_difference": -0.701, "mean_absolute_difference_as_percent_of_the_mean_size": 67.4, "mean_absolute_difference_in_changes_between_members_as_percent_of_their_mean_size": null}, "one-shot HSE06 against r²SCAN+rVV10": {"on_each_member's_sign": {"agree": 3, "disagree": 0}, "on_each_pair's_order": {"agree": 0, "disagree": 0, "too_close_to_tell": 3}, "mean_difference": 0.374, "mean_absolute_difference_as_percent_of_the_mean_size": 35.9, "mean_absolute_difference_in_changes_between_members_as_percent_of_their_mean_size": null}, "HSE06 against r²SCAN+rVV10": {"on_each_member's_sign": {"agree": 3, "disagree": 0}, "on_each_pair's_order": {"agree": 0, "disagree": 0, "too_close_to_tell": 3}, "mean_difference": 0.361, "mean_absolute_difference_as_percent_of_the_mean_size": 34.7, "mean_absolute_difference_in_changes_between_members_as_percent_of_their_mean_size": null}}}, {"quantity": "the film's energy over the compound's usual crystal, against free H2O at 0 K, in meV per cation", "methods_and_checks": ["Single points, in VASP unless another code is named, on r²SCAN+rVV10 structures that the learned potential PET-MAD searched, at 0 K with static nuclei. One-shot HSE06 is HSE06's energy and levels on r²SCAN+rVV10's orbitals, without self-consistency. r²SCAN+rVV10's adsorption energies of water, with no vibrations, against 10 heats measured on oxides' powders: 39% off on average (our mark is 25%), and 10 are too large in size; the changes between them are 59% off (mark 50%), and 26 of 33 go the right way. This missed our marks. r²SCAN+rVV10's adsorption energies of water and ammonia, with no vibrations, against 6 from thermal desorption off single faces of TiO2 and MgO: 24% off on average (our mark is 25%), and 5 are too large in size; the changes between them are 40% off (mark 50%), and 6 of 6 go the right way. This met our marks. r²SCAN+rVV10's surface energies with water, against 7 measured on powders: 62% off on average (our mark is 25%), and 0 are too large in size; the changes between them are 92% off (mark 50%), and 13 of 17 go the right way. This missed our marks. A search with twice the effort, from another seed, found a lower form, by over 0.02 J/m², in 3 of 34 films with an ending or moved ions that keep their phase. The largest gain was 0.09 J/m², or 8% of their mean surface energy. The records give the forms so found, but a film with no such start may have missed as much."], "members": [{"member": "HfO2", "note": "Some of its molecules are on no cation, and its levels depend on how those are turned, so they aren't compared.", "r²SCAN+rVV10": -285.4, "r²SCAN": -259.5, "PBEsol": -296.8, "LDA": -484.8, "one-shot HSE06": -181.8, "HSE06": -185.4}, {"member": "ZrO2", "note": "Some of its molecules are on no cation, and its levels depend on how those are turned, so they aren't compared.", "r²SCAN+rVV10": -290.2, "r²SCAN": -263.8, "PBEsol": -295.9, "LDA": -479.2, "one-shot HSE06": -187.0, "HSE06": -190.7}, {"member": "Hf0.5Zr0.5O2", "note": "Some of its molecules are on no cation, and its levels depend on how those are turned, so they aren't compared.", "r²SCAN+rVV10": -287.8, "r²SCAN": -261.8, "PBEsol": -296.4, "LDA": -481.8, "one-shot HSE06": -184.7, "HSE06": -188.3}], "agreement": {"margin": 3.0, "all methods": {"on_each_member's_sign": {"agree": 3, "disagree": 0}, "on_each_pair's_order": {"agree": 0, "disagree": 1, "too_close_to_tell": 2}}, "r²SCAN against r²SCAN+rVV10": {"on_each_member's_sign": {"agree": 3, "disagree": 0}, "on_each_pair's_order": {"agree": 1, "disagree": 0, "too_close_to_tell": 2}, "mean_difference": 26.1, "mean_absolute_difference_as_percent_of_the_mean_size": 9.1, "mean_absolute_difference_in_changes_between_members_as_percent_of_their_mean_size": 10.4}, "PBEsol against r²SCAN+rVV10": {"on_each_member's_sign": {"agree": 3, "disagree": 0}, "on_each_pair's_order": {"agree": 0, "disagree": 0, "too_close_to_tell": 3}, "mean_difference": -8.57, "mean_absolute_difference_as_percent_of_the_mean_size": 3.0, "mean_absolute_difference_in_changes_between_members_as_percent_of_their_mean_size": 118.8}, "LDA against r²SCAN+rVV10": {"on_each_member's_sign": {"agree": 3, "disagree": 0}, "on_each_pair's_order": {"agree": 0, "disagree": 1, "too_close_to_tell": 2}, "mean_difference": -194.0, "mean_absolute_difference_as_percent_of_the_mean_size": 67.5, "mean_absolute_difference_in_changes_between_members_as_percent_of_their_mean_size": 216.7}, "one-shot HSE06 against r²SCAN+rVV10": {"on_each_member's_sign": {"agree": 3, "disagree": 0}, "on_each_pair's_order": {"agree": 1, "disagree": 0, "too_close_to_tell": 2}, "mean_difference": 103.0, "mean_absolute_difference_as_percent_of_the_mean_size": 35.9, "mean_absolute_difference_in_changes_between_members_as_percent_of_their_mean_size": 10.4}, "HSE06 against r²SCAN+rVV10": {"on_each_member's_sign": {"agree": 3, "disagree": 0}, "on_each_pair's_order": {"agree": 1, "disagree": 0, "too_close_to_tell": 2}, "mean_difference": 99.7, "mean_absolute_difference_as_percent_of_the_mean_size": 34.6, "mean_absolute_difference_in_changes_between_members_as_percent_of_their_mean_size": 10.4}}}, {"quantity": "the energy of the change from the bare film, against free H2O at 0 K, in eV for each (H2O taken up)", "methods_and_checks": ["Single points, in VASP unless another code is named, on r²SCAN+rVV10 structures that the learned potential PET-MAD searched, at 0 K with static nuclei. One-shot HSE06 is HSE06's energy and levels on r²SCAN+rVV10's orbitals, without self-consistency. r²SCAN+rVV10's adsorption energies of water, with no vibrations, against 10 heats measured on oxides' powders: 39% off on average (our mark is 25%), and 10 are too large in size; the changes between them are 59% off (mark 50%), and 26 of 33 go the right way. This missed our marks. r²SCAN+rVV10's adsorption energies of water and ammonia, with no vibrations, against 6 from thermal desorption off single faces of TiO2 and MgO: 24% off on average (our mark is 25%), and 5 are too large in size; the changes between them are 40% off (mark 50%), and 6 of 6 go the right way. This met our marks. r²SCAN+rVV10's surface energies with water, against 7 measured on powders: 62% off on average (our mark is 25%), and 0 are too large in size; the changes between them are 92% off (mark 50%), and 13 of 17 go the right way. This missed our marks. A search with twice the effort, from another seed, found a lower form, by over 0.02 J/m², in 3 of 34 films with an ending or moved ions that keep their phase. The largest gain was 0.09 J/m², or 8% of their mean surface energy. The records give the forms so found, but a film with no such start may have missed as much."], "members": [{"member": "HfO2", "note": "Some of its molecules are on no cation, and its levels depend on how those are turned, so they aren't compared.", "r²SCAN+rVV10": -1.265, "r²SCAN": -1.116, "PBEsol": -1.144, "LDA": -1.545, "one-shot HSE06": -0.938, "HSE06": -0.941}, {"member": "ZrO2", "note": "Some of its molecules are on no cation, and its levels depend on how those are turned, so they aren't compared.", "r²SCAN+rVV10": -1.2, "r²SCAN": -1.057, "PBEsol": -1.092, "LDA": -1.489, "one-shot HSE06": -0.899, "HSE06": -0.904}, {"member": "Hf0.5Zr0.5O2", "note": "Some of its molecules are on no cation, and its levels depend on how those are turned, so they aren't compared.", "r²SCAN+rVV10": -1.231, "r²SCAN": -1.086, "PBEsol": -1.117, "LDA": -1.514, "one-shot HSE06": -0.918, "HSE06": -0.922}], "agreement": {"margin": 0.03, "all methods": {"on_each_member's_sign": {"agree": 3, "disagree": 0}, "on_each_pair's_order": {"agree": 1, "disagree": 0, "too_close_to_tell": 2}}, "r²SCAN against r²SCAN+rVV10": {"on_each_member's_sign": {"agree": 3, "disagree": 0}, "on_each_pair's_order": {"agree": 1, "disagree": 0, "too_close_to_tell": 2}, "mean_difference": 0.146, "mean_absolute_difference_as_percent_of_the_mean_size": 11.8, "mean_absolute_difference_in_changes_between_members_as_percent_of_their_mean_size": 9.2}, "PBEsol against r²SCAN+rVV10": {"on_each_member's_sign": {"agree": 3, "disagree": 0}, "on_each_pair's_order": {"agree": 1, "disagree": 0, "too_close_to_tell": 2}, "mean_difference": 0.114, "mean_absolute_difference_as_percent_of_the_mean_size": 9.3, "mean_absolute_difference_in_changes_between_members_as_percent_of_their_mean_size": 20.0}, "LDA against r²SCAN+rVV10": {"on_each_member's_sign": {"agree": 3, "disagree": 0}, "on_each_pair's_order": {"agree": 2, "disagree": 0, "too_close_to_tell": 1}, "mean_difference": -0.284, "mean_absolute_difference_as_percent_of_the_mean_size": 23.1, "mean_absolute_difference_in_changes_between_members_as_percent_of_their_mean_size": 13.8}, "one-shot HSE06 against r²SCAN+rVV10": {"on_each_member's_sign": {"agree": 3, "disagree": 0}, "on_each_pair's_order": {"agree": 1, "disagree": 0, "too_close_to_tell": 2}, "mean_difference": 0.314, "mean_absolute_difference_as_percent_of_the_mean_size": 25.5, "mean_absolute_difference_in_changes_between_members_as_percent_of_their_mean_size": 40.0}, "HSE06 against r²SCAN+rVV10": {"on_each_member's_sign": {"agree": 3, "disagree": 0}, "on_each_pair's_order": {"agree": 1, "disagree": 0, "too_close_to_tell": 2}, "mean_difference": 0.31, "mean_absolute_difference_as_percent_of_the_mean_size": 25.1, "mean_absolute_difference_in_changes_between_members_as_percent_of_their_mean_size": 43.1}}}, {"quantity": "the mean surface stress, in N/m", "methods_and_checks": ["Single points, in VASP unless another code is named, on r²SCAN+rVV10 structures that the learned potential PET-MAD searched, at 0 K with static nuclei. One-shot HSE06 is HSE06's energy and levels on r²SCAN+rVV10's orbitals, without self-consistency. It hasn't been checked against measurements. A search with twice the effort, from another seed, found a lower form, by over 0.02 J/m², in 3 of 34 films with an ending or moved ions that keep their phase. The largest gain was 0.09 J/m², or 8% of their mean surface energy. The records give the forms so found, but a film with no such start may have missed as much."], "members": [{"member": "HfO2", "note": "Some of its molecules are on no cation, and its levels depend on how those are turned, so they aren't compared.", "r²SCAN+rVV10": -0.1}, {"member": "ZrO2", "note": "Some of its molecules are on no cation, and its levels depend on how those are turned, so they aren't compared.", "r²SCAN+rVV10": -0.05}, {"member": "Hf0.5Zr0.5O2", "note": "Some of its molecules are on no cation, and its levels depend on how those are turned, so they aren't compared.", "r²SCAN+rVV10": -0.09}]}]}